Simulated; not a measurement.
{"formula": "CaGa2As2O7", "space_group": "R32", "property": "Raman spectrum", "method": {"name": "harmonic modes at Γ, from force constants, Born charges and Raman tensors by perturbation theory in r²SCAN, with Placzek's formula for a powder's areas at 532 nm and 300 K, off resonance", "program": "The DFT code, with our own scripts for the modes, their symmetries and their areas", "known_error": "In our tests on 40 insulators, half of 110 measured Raman lines were met within 1.4%, and nine in ten within 7%; the line of largest area was the one that is measured strongest in 8 of 10 crystals (whose spectra we took from memory), and no efficiency was set against a measured one."}, "notes": ["Strongest means of largest area. Widths aren't calculated, and a narrow line may stand taller.", "Only a few kinds of bond are examined in naming a mode's motion, so it may also stretch others.", "Stability away from Γ wasn't calculated.", "The remaining notes are on the crystal's structure and ground state.", "The gap in r²SCAN is typically 20 to 30% too narrow, by our tests."], "caution": "Some of these results are doubtful; see the notes after them.", "structure": {"cell": {"a": 5.174, "c": 23.58}, "sites": [["Ca", "3a", 0, 0, 0], ["Ga", "6c", 0, 0, 0.425], ["As", "6c", 0, 0, 0.2317], ["O", "3b", 0, 0, 0.5], ["O", "18f", 0.0264, 0.3103, 0.2704]], "relaxed_in": "r²SCAN", "starting_structure": "a calculated one from the Open Quantum Materials Database"}, "values": {"lines_allowed_by_symmetry": 16, "strongest_line_cm-1": 629, "strongest_line_percent_of_area": 26, "strongest_line_efficiency_1e-9_per_cm_per_sr": 78, "total_efficiency_1e-9_per_cm_per_sr": 300, "lines": [{"frequency_cm-1": 47, "symmetry": "E", "area_percent_of_strongest": null, "kinetic_energy_and_motion": "O 43%, As 30%, Ga 27%"}, {"frequency_cm-1": 82, "symmetry": "E", "area_percent_of_strongest": 1, "kinetic_energy_and_motion": "O 77%, As 20%"}, {"frequency_cm-1": 151, "symmetry": "A1", "area_percent_of_strongest": 32, "kinetic_energy_and_motion": "As 74%, O 26%"}, {"frequency_cm-1": 173, "symmetry": "E", "area_percent_of_strongest": 26, "kinetic_energy_and_motion": "Ca 75%"}, {"frequency_cm-1": 192, "symmetry": "E", "area_percent_of_strongest": 7, "kinetic_energy_and_motion": "O 67%, Ga 18%, As 16%"}, {"frequency_cm-1": 228, "symmetry": "E", "area_percent_of_strongest": 7, "kinetic_energy_and_motion": "O 44%, As 22%, Ga 18%"}, {"frequency_cm-1": 281, "symmetry": "E", "area_percent_of_strongest": 3, "kinetic_energy_and_motion": "O 41%, Ga 38%, As 22%"}, {"frequency_cm-1": 292, "symmetry": "E", "area_percent_of_strongest": 3, "kinetic_energy_and_motion": "O 51%, Ga 32%, As 16%"}, {"frequency_cm-1": 301, "symmetry": "A1", "area_percent_of_strongest": 13, "kinetic_energy_and_motion": "O 81%"}, {"frequency_cm-1": 308, "symmetry": "A1", "area_percent_of_strongest": 74, "kinetic_energy_and_motion": "Ga 82%, O 18%"}, {"frequency_cm-1": 542, "symmetry": "E", "area_percent_of_strongest": 46, "kinetic_energy_and_motion": "O 78%"}, {"frequency_cm-1": 563, "symmetry": "E", "area_percent_of_strongest": 6, "kinetic_energy_and_motion": "O 80%"}, {"frequency_cm-1": 617, "symmetry": "E", "area_percent_of_strongest": 7, "kinetic_energy_and_motion": "O 91%; stretches As–O and Ga–O"}, {"frequency_cm-1": 620, "symmetry": "E", "area_percent_of_strongest": 7, "kinetic_energy_and_motion": "O 91%; stretches As–O and Ga–O"}, {"frequency_cm-1": 629, "symmetry": "A1", "area_percent_of_strongest": 100, "kinetic_energy_and_motion": "O 84%; stretches Ga–O"}, {"frequency_cm-1": 755, "symmetry": "A1", "area_percent_of_strongest": 56, "kinetic_energy_and_motion": "O 91%; stretches As–O"}], "optical_modes_by_where_symmetry_allows_them": {"Raman": "5A1", "infrared": "6A2", "Raman and infrared": "11E"}, "mean_electronic_permittivity": 3.18}, "ground_state": {"method": "r²SCAN", "program": "dft", "energy_above_hull_meV_per_atom": 21, "magnetic_order": "none"}, "notes_on_the_results": {"notes": ["Its lines under 50 cm⁻¹ aren't counted among the strongest, in the shares or in the efficiencies. They lie close to the laser's own line, and their areas go nearly as the inverse square of an unsure frequency. As calculated, and in percent of the strongest line above 50 cm⁻¹, the area is 1 at 47 cm⁻¹.", "The line at 308 cm⁻¹ is 74% as strong as the strongest, so the calculation's error could make them change places.", "In the vibration at 629 cm⁻¹, with the largest move of an atom taken as 0.1 Å, the first-order changes of length include −0.03 to +0.09 Å for Ga–O (1.77 to 1.86 Å long, and changing most at 1.86), +0.03 Å for As–O (1.79 Å long) and −0.08 Å for Ca–O (2.43 Å long).", "For the three strongest lines above 50 cm⁻¹, the sites with at least 15% of the kinetic energy are: O2 (84%) in the A1 line at 629 cm⁻¹; Ga (82%) and O2 (18%) in the A1 line at 308 cm⁻¹; O2 (91%) in the A1 line at 755 cm⁻¹. An element's sites are numbered in the structure's order.", "Polar modes are given at their transverse frequencies, with only the Raman area that is scattered within about 15 cm⁻¹ of those. Their longitudinal and oblique waves scatter at other frequencies, up to 979 cm⁻¹, and are left out of the lines, the total and the shares."]}, "run_times": {"this_property": ["r²SCAN DFPT Γ-point phonons, permittivity and Born charges with their ground state (12 atoms, 49 k-points, further k-points of its own for the field's response): 18 s on 16 vCPUs (AMD EPYC).", "r²SCAN DFPT Raman tensors and χ⁽²⁾ with their ground state (12 atoms, 3×3×3 k-mesh, 4×4×4 k-mesh for the density and further k-points of its own for the field's response): 39 s on 16 vCPUs (AMD EPYC).", "Together these used 15 vCPU-minutes."]}}